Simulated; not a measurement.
{"series": "added X (12.0 per nm², or 3/2 for each (1×1) cell of the unreconstructed face), on bare RuAl(110)", "what_changes": "the halogen X", "about": "These values are gathered from the members' own records, and the series may have further members that aren't given here. A pair of members is compared in the methods that have both. The methods disagree on it if two put it in opposite orders, each by more than any stated margin, and it's otherwise too close to tell if one is within that margin. Signs are counted likewise. A percentage is null where the mean size is within the margin. Agreement between methods doesn't show that they're right.", "quantities": [{"quantity": "the mean energy of 1/2 X₂(g) → X(surface), in eV", "methods_and_checks": ["r²SCAN+rVV10, on the lowest structures that a search on learned potentials and DFT's relaxations found. A mean or a change counts from the starting surface. RPBE and rev-vdW-DF2 are single points on the r²SCAN+rVV10 structures and lattice, and of those only rev-vdW-DF2 has dispersion. The cell keeps the untreated lattice, so a modified layer can be strained. Energies have no zero-point, thermal or spin–orbit terms, and none is a barrier. Against measurements, r²SCAN+rVV10 overbound atoms on metals by a mean 12% of their bonds (28% for halogens), where RPBE erred by 5%, and its shifts of levels were off by 38%. Both missed our marks."], "members": [{"member": "F", "note": "Back bonds broken in the cell: 25. Added atoms that lie beneath a neighbour: 0. Atoms other than H, N, O, S and halogens that lie over 1.2 Å from the starting places that they best match: 4 Al (up to 3.1 Å; 4 lifted by over 1.5 Å, and at most 2.1) and 4 Ru (up to 2.5 Å). With so many moved, another matching of the atoms could give far fewer broken and new bonds. New bonds among the surface's own atoms: 16 Ru–Ru and 1 Al–Al. Its own record lists a doubt.", "r²SCAN+rVV10": -4.31, "RPBE": -3.76, "rev-vdW-DF2": -4.08}, {"member": "Cl", "note": "Back bonds broken in the cell: 24. Added atoms that lie beneath a neighbour: 0. Atoms other than H, N, O, S and halogens that lie over 1.2 Å from the starting places that they best match: 4 Al (up to 3.0 Å; 4 lifted by over 1.5 Å, and at most 2.0) and 4 Ru (up to 2.5 Å). With so many moved, another matching of the atoms could give far fewer broken and new bonds. New bonds among the surface's own atoms: 12 Ru–Ru. Its own record lists a doubt.", "r²SCAN+rVV10": -2.17, "RPBE": -1.49, "rev-vdW-DF2": -1.99}, {"member": "Br", "note": "Back bonds broken in the cell: 6. Added atoms that lie beneath a neighbour: 1. Atoms other than H, N, O, S and halogens that lie over 1.2 Å from the starting places that they best match: 1 Al (up to 5.2 Å; 1 lifted by over 1.5 Å, and at most 4.8). Its own record lists a doubt.", "r²SCAN+rVV10": -1.81, "RPBE": -1.12, "rev-vdW-DF2": -1.6}, {"member": "I", "note": "Back bonds broken in the cell: 11. Added atoms that lie beneath a neighbour: 2. Atoms other than H, N, O, S and halogens that lie over 1.2 Å from the starting places that they best match: 1 Al (up to 7.8 Å; 1 lifted by over 1.5 Å, and at most 6.4) and 1 Ru (up to 6.6 Å; 1 lifted by over 1.5 Å, and at most 2.2). New bonds among the surface's own atoms: 2 Al–Ru. Its own record lists a doubt.", "r²SCAN+rVV10": -1.4, "RPBE": -0.73, "rev-vdW-DF2": -1.24}], "agreement": {"margin": 0.03, "all methods": {"on_each_member's_sign": {"agree": 4, "disagree": 0}, "on_each_pair's_order": {"agree": 6, "disagree": 0}}, "RPBE against r²SCAN+rVV10": {"on_each_member's_sign": {"agree": 4, "disagree": 0}, "on_each_pair's_order": {"agree": 6, "disagree": 0}, "mean_difference": 0.647, "mean_absolute_difference_as_percent_of_the_mean_size": 26.7, "mean_absolute_difference_in_changes_between_members_as_percent_of_their_mean_size": 4.7}, "rev-vdW-DF2 against r²SCAN+rVV10": {"on_each_member's_sign": {"agree": 4, "disagree": 0}, "on_each_pair's_order": {"agree": 6, "disagree": 0}, "mean_difference": 0.195, "mean_absolute_difference_as_percent_of_the_mean_size": 8.0, "mean_absolute_difference_in_changes_between_members_as_percent_of_their_mean_size": 2.6}}}, {"quantity": "the change of the work function, in eV", "methods_and_checks": ["r²SCAN+rVV10, on the lowest structures that a search on learned potentials and DFT's relaxations found. A mean or a change counts from the starting surface. RPBE and rev-vdW-DF2 are single points on the r²SCAN+rVV10 structures and lattice, and of those only rev-vdW-DF2 has dispersion. The cell keeps the untreated lattice, so a modified layer can be strained. Energies have no zero-point, thermal or spin–orbit terms, and none is a barrier. Against measurements, r²SCAN+rVV10 overbound atoms on metals by a mean 12% of their bonds (28% for halogens), where RPBE erred by 5%, and its shifts of levels were off by 38%. Both missed our marks. A rebuilt layer's shift of levels depends on the structure that its search ended in, which all the methods share. In 76 such layers a second search moved it by a mean 22% (0.24 eV) in r²SCAN+rVV10, and by up to 2 eV, with a change of sign. It moved 78 plain overlayers' shifts by a mean 4%, and seven of those by 0.05 to 0.5 eV."], "members": [{"member": "F", "note": "Its own record lists a doubt.", "r²SCAN+rVV10": 0.36, "RPBE": 0.38, "rev-vdW-DF2": 0.36}, {"member": "Cl", "note": "Its own record lists a doubt.", "r²SCAN+rVV10": 0.58, "RPBE": 0.57, "rev-vdW-DF2": 0.49}, {"member": "Br", "note": "Its own record lists a doubt.", "r²SCAN+rVV10": 1.58, "RPBE": 1.49, "rev-vdW-DF2": 1.39}, {"member": "I", "note": "Its own record lists a doubt.", "r²SCAN+rVV10": 1.09, "RPBE": 1.03, "rev-vdW-DF2": 0.91}], "agreement": {"margin": 0.03, "all methods": {"on_each_member's_sign": {"agree": 4, "disagree": 0}, "on_each_pair's_order": {"agree": 6, "disagree": 0}}, "RPBE against r²SCAN+rVV10": {"on_each_member's_sign": {"agree": 4, "disagree": 0}, "on_each_pair's_order": {"agree": 6, "disagree": 0}, "mean_difference": -0.035, "mean_absolute_difference_as_percent_of_the_mean_size": 5.0, "mean_absolute_difference_in_changes_between_members_as_percent_of_their_mean_size": 9.1}, "rev-vdW-DF2 against r²SCAN+rVV10": {"on_each_member's_sign": {"agree": 4, "disagree": 0}, "on_each_pair's_order": {"agree": 6, "disagree": 0}, "mean_difference": -0.115, "mean_absolute_difference_as_percent_of_the_mean_size": 12.7, "mean_absolute_difference_in_changes_between_members_as_percent_of_their_mean_size": 15.8}}}, {"quantity": "the energy to take off Ru(g), in eV", "methods_and_checks": ["r²SCAN+rVV10. Each value is one local removal from the lowest structure that a search found, with ligands from within 5 Å. What stays behind was only relaxed, so a value is an upper bound, and can jump by several eV between members with the atom that was within reach and how well its hole heals. All the methods share those structures, so their agreement doesn't make such a jump a trend in etching. None has been checked against a measurement. RPBE and rev-vdW-DF2 are single points on the r²SCAN+rVV10 structures and lattice, and of those only rev-vdW-DF2 has dispersion. The cell keeps the untreated lattice, so a modified layer can be strained. Energies have no zero-point, thermal or spin–orbit terms, and none is a barrier."], "members": [{"member": "F", "note": "Bonds cut: 4 Ru–Ru and 1 Ru–F. Its own record lists a doubt.", "r²SCAN+rVV10": 7.65, "RPBE": 6.82, "rev-vdW-DF2": 8.02}, {"member": "Cl", "note": "Bonds cut: 4 Ru–Ru and 2 Ru–Cl. With the rest in its lowest known form it would be 6.69 eV in r²SCAN+rVV10. Its own record lists a doubt.", "r²SCAN+rVV10": 8.11, "RPBE": 6.85, "rev-vdW-DF2": 8.52}], "agreement": {"margin": 0.03, "all methods": {"on_each_member's_sign": {"agree": 2, "disagree": 0}, "on_each_pair's_order": {"agree": 0, "disagree": 0, "too_close_to_tell": 1}}, "RPBE against r²SCAN+rVV10": {"on_each_member's_sign": {"agree": 2, "disagree": 0}, "on_each_pair's_order": {"agree": 0, "disagree": 0, "too_close_to_tell": 1}, "mean_difference": -1.04, "mean_absolute_difference_as_percent_of_the_mean_size": 13.3, "mean_absolute_difference_in_changes_between_members_as_percent_of_their_mean_size": 93.5}, "rev-vdW-DF2 against r²SCAN+rVV10": {"on_each_member's_sign": {"agree": 2, "disagree": 0}, "on_each_pair's_order": {"agree": 1, "disagree": 0}, "mean_difference": 0.39, "mean_absolute_difference_as_percent_of_the_mean_size": 4.9, "mean_absolute_difference_in_changes_between_members_as_percent_of_their_mean_size": 8.7}}}, {"quantity": "the energy to take off AlX₃(g), in eV", "methods_and_checks": ["r²SCAN+rVV10. Each value is one local removal from the lowest structure that a search found, with ligands from within 5 Å. What stays behind was only relaxed, so a value is an upper bound, and can jump by several eV between members with the atom that was within reach and how well its hole heals. All the methods share those structures, so their agreement doesn't make such a jump a trend in etching. None has been checked against a measurement. RPBE and rev-vdW-DF2 are single points on the r²SCAN+rVV10 structures and lattice, and of those only rev-vdW-DF2 has dispersion. The cell keeps the untreated lattice, so a modified layer can be strained. Energies have no zero-point, thermal or spin–orbit terms, and none is a barrier."], "members": [{"member": "F", "note": "Bonds cut: 3 Al–F, 1 Ru–F and 2 Al–Ru. It had 3 of its 3 ligands already. Its own record lists a doubt.", "r²SCAN+rVV10": 3.64, "RPBE": 1.99, "rev-vdW-DF2": 3.16}, {"member": "Cl", "note": "Bonds cut: 2 Al–Cl, 2 Al–Ru and 1 Ru–Cl. It had 3 of its 3 ligands already. With the rest in its lowest known form it would be 1.38 eV in r²SCAN+rVV10. Its own record lists a doubt.", "r²SCAN+rVV10": 1.62, "RPBE": -0.56, "rev-vdW-DF2": 1.39}, {"member": "Br", "note": "Bonds cut: 1 Al–Br. It had 3 of its 3 ligands already. Its own record lists a doubt.", "r²SCAN+rVV10": 0.99, "RPBE": 0.08, "rev-vdW-DF2": 0.87}, {"member": "I", "note": "Bonds cut: 1 Al–I. It had 3 of its 3 ligands already. Its own record lists a doubt.", "r²SCAN+rVV10": 1.25, "RPBE": 0.26, "rev-vdW-DF2": 1.1}], "agreement": {"margin": 0.03, "all methods": {"on_each_member's_sign": {"agree": 3, "disagree": 1}, "on_each_pair's_order": {"agree": 4, "disagree": 2}}, "RPBE against r²SCAN+rVV10": {"on_each_member's_sign": {"agree": 3, "disagree": 1}, "on_each_pair's_order": {"agree": 4, "disagree": 2}, "mean_difference": -1.43, "mean_absolute_difference_as_percent_of_the_mean_size": 76.4, "mean_absolute_difference_in_changes_between_members_as_percent_of_their_mean_size": 53.7}, "rev-vdW-DF2 against r²SCAN+rVV10": {"on_each_member's_sign": {"agree": 4, "disagree": 0}, "on_each_pair's_order": {"agree": 6, "disagree": 0}, "mean_difference": -0.245, "mean_absolute_difference_as_percent_of_the_mean_size": 13.1, "mean_absolute_difference_in_changes_between_members_as_percent_of_their_mean_size": 13.9}}}, {"quantity": "the energy to take off RuX₄(g), in eV", "methods_and_checks": ["r²SCAN+rVV10. Each value is one local removal from the lowest structure that a search found, with ligands from within 5 Å. What stays behind was only relaxed, so a value is an upper bound, and can jump by several eV between members with the atom that was within reach and how well its hole heals. All the methods share those structures, so their agreement doesn't make such a jump a trend in etching. None has been checked against a measurement. RPBE and rev-vdW-DF2 are single points on the r²SCAN+rVV10 structures and lattice, and of those only rev-vdW-DF2 has dispersion. The cell keeps the untreated lattice, so a modified layer can be strained. Energies have no zero-point, thermal or spin–orbit terms, and none is a barrier."], "members": [{"member": "Cl", "note": "Bonds cut: 4 Ru–Ru, 4 Al–Cl and 2 Ru–Cl. It had 2 of its 4 ligands, and took 2 from other atoms. With the rest in its lowest known form it would be 4.21 eV in r²SCAN+rVV10, by a run with a doubt. Its own record lists a doubt.", "r²SCAN+rVV10": 7.4, "RPBE": 3.89, "rev-vdW-DF2": 7.12}, {"member": "Br", "note": "Bonds cut: 4 Al–Ru, 1 Ru–Ru, 4 Ru–Br and 3 Al–Br. It had 2 of its 4 ligands, and took 2 from other atoms. With the rest in its lowest known form it would be 2.93 eV in r²SCAN+rVV10, by a run with a doubt. Its own record lists a doubt.", "r²SCAN+rVV10": 5.67, "RPBE": 2.65, "rev-vdW-DF2": 5.14}, {"member": "I", "note": "Bonds cut: 2 Al–Ru, 6 Ru–I and 1 Al–I. It had 4 of its 4 ligands, but by the net change it left 1 of those behind, and took 1 from other atoms. With the rest in its lowest known form it would be 2.41 eV in r²SCAN+rVV10, by a run with a doubt. Its own record lists a doubt.", "r²SCAN+rVV10": 5.68, "RPBE": 2.3, "rev-vdW-DF2": 5.13}], "agreement": {"margin": 0.03, "all methods": {"on_each_member's_sign": {"agree": 3, "disagree": 0}, "on_each_pair's_order": {"agree": 2, "disagree": 0, "too_close_to_tell": 1}}, "RPBE against r²SCAN+rVV10": {"on_each_member's_sign": {"agree": 3, "disagree": 0}, "on_each_pair's_order": {"agree": 2, "disagree": 0, "too_close_to_tell": 1}, "mean_difference": -3.3, "mean_absolute_difference_as_percent_of_the_mean_size": 52.9, "mean_absolute_difference_in_changes_between_members_as_percent_of_their_mean_size": 28.3}, "rev-vdW-DF2 against r²SCAN+rVV10": {"on_each_member's_sign": {"agree": 3, "disagree": 0}, "on_each_pair's_order": {"agree": 2, "disagree": 0, "too_close_to_tell": 1}, "mean_difference": -0.453, "mean_absolute_difference_as_percent_of_the_mean_size": 7.3, "mean_absolute_difference_in_changes_between_members_as_percent_of_their_mean_size": 15.6}}}]}